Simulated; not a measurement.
{"formula": "Sr2SiO3Cl2", "space_group": "I4/m", "property": "dielectric response", "method": {"name": "r²SCAN perturbation theory, at 0 K", "program": "dft", "known_error": "In our tests against measurements, in r²SCAN, electronic permittivities of main-group and closed-shell compounds were typically 4% too high (65 crystals), and static ones under 20 were 4% off (85, mostly measured at room temperature)."}, "notes": ["The indices and the reflectance, at normal incidence, hold well below the gap and above the vibrations, and the polarisability is by Clausius and Mossotti's relation. A single permittivity is a mean over directions, and the single index and the reflectance follow from the mean electronic permittivity. The principal indices are listed lowest first, and the birefringence is their spread.", "Tensors have x along a and y in the plane of a and b, and a Born tensor is that of the atom at its site's listed position, with a row for each direction of the field. An element's sites are numbered in the structure's order.", "The listed frequencies are harmonic, at Γ and transverse, with each degenerate set given once. Stability away from Γ wasn't calculated.", "The remaining notes are on the crystal's structure and ground state.", "The gap in r²SCAN is typically 20 to 30% too narrow, by our tests."], "values": {"static_permittivity": 8.62, "electronic_permittivity": 2.86, "ionic_permittivity": 5.77, "refractive_index": 1.69, "principal_refractive_indices": [1.673, 1.698, 1.698], "birefringence": 0.025, "reflectance_below_the_gap": 0.066, "electronic_polarisability_Å3_per_formula_unit": 13.7, "static_permittivity_tensor": [[8.11, 0, 0], [0, 8.11, 0], [0, 0, 9.64]], "electronic_permittivity_tensor": [[2.88, 0, 0], [0, 2.88, 0], [0, 0, 2.8]], "born_charges_e": [{"site": "Sr", "mean": 2.49, "tensor": [[2.61, 0.12, -0.02], [0.11, 2.57, -0.1], [-0.03, -0.14, 2.3]]}, {"site": "Si", "mean": 3.2, "tensor": [[2.97, 0.04, 0], [0.11, 3.29, 0], [0, 0, 3.32]]}, {"site": "O1", "mean": -1.94, "tensor": [[-1.34, -0.44, 0], [-0.49, -2.9, 0], [0, 0, -1.59]]}, {"site": "O2", "mean": -1.91, "tensor": [[-1.8, 0.18, 0.14], [0.17, -1.84, -0.36], [0.13, -0.31, -2.1]]}, {"site": "Cl1", "mean": -1.2, "tensor": [[-1.47, 0, 0], [0, -1.47, 0], [0, 0, -0.67]]}, {"site": "Cl2", "mean": -1.17, "tensor": [[-1.38, 0.01, 0], [-0.01, -1.38, 0], [0, 0, -0.75]]}, {"site": "Cl3", "mean": -1.22, "tensor": [[-1.28, -0.02, 0], [0, -0.97, 0], [0, 0, -1.41]]}], "infrared_active_frequencies_cm-1": [61, 92, 103, 104, 111, 120, 139, 150, 158, 189, 193, 201, 206, 244, 307, 326, 361, 463, 532, 626, 908, 1011, 1041], "permittivity_that_each_adds": [0.41, 0.48, 0.45, 0.58, 0.47, 0.07, 0.11, 0.48, 0.38, 0.99, 0.35, 0.02, 0.29, 0.02, 0.06, 0.0, 0.01, 0.27, 0.04, 0.07, 0.08, 0.09, 0.06], "other_optical_frequencies_cm-1": [42, 55, 73, 77, 83, 103, 104, 105, 109, 127, 128, 128, 130, 132, 134, 148, 149, 154, 160, 172, 182, 192, 195, 196, 212, 214, 228, 230, 234, 343, 355, 363, 409, 416, 432, 436, 459, 486, 545, 723, 887, 957, 978, 1015, 1028, 1052], "highest_polar_longitudinal_frequency_cm-1": 1063}, "structure": {"cell": {"a": 11.207, "c": 9.528}, "sites": [["Sr", "16i", 0.0823, 0.2512, 0.2304], ["Si", "8h", 0.3179, 0.4044, 0], ["O", "8h", 0.3366, 0.5508, 0], ["O", "16i", 0.1281, 0.7549, 0.3538], ["Cl", "4d", 0, 0.5, 0.25], ["Cl", "4e", 0, 0, 0.2029], ["Cl", "8h", 0.1, 0.7453, 0]], "relaxed_in": "r²SCAN", "starting_structure": "a calculated one from the Materials Project"}, "ground_state": {"method": "r²SCAN", "program": "dft", "energy_above_hull_meV_per_atom": 0, "magnetic_order": "none"}, "notes_on_the_results": {"notes": ["Of the 5.77 that the ions add to the mean permittivity, 0.99 comes from the vibration at 189 cm⁻¹ (kinetic energy 41% Sr, 31% O and 19% Si), 0.58 from that at 104 cm⁻¹ (73% Sr and 23% Cl) and 0.48 from that at 150 cm⁻¹ (72% Cl and 23% Sr). The lowest vibration that adds 0.1 or more is at 61 cm⁻¹ (92% Cl), and adds 0.41. The polar vibrations' mean frequency, weighted by what each adds and taken over inverse squares, is 121 cm⁻¹.", "The lowest optical vibration's kinetic energy is 98% Cl, and the highest one's 88% O and 12% Si.", "The structure's symmetry forbids piezoelectricity."]}, "run_times": {"this_property": ["r²SCAN DFPT Γ-point phonons, permittivity and Born charges with their ground state (32 atoms, 3×3×3 k-mesh, further k-points of its own for the field's response): 1.8 min on 16 vCPUs (Intel Xeon)."]}}